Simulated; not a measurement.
{"formula": "SiSeS", "space_group": "C2/m", "property": "band gap", "method": {"name": "HSE06, without phonons or spin–orbit coupling, but for the values that name the coupling", "program": "dft", "known_error": "In our tests on 150 semiconductors to which it gave 1 to 4 eV, HSE06 missed the measured gap by 0.3 eV on average, and was up to about 1 eV too narrow in ionic ones."}, "notes": ["HSE06's band edges were sought on its k-mesh, at points where the ground state's bands lie at or near their edges, and where its own levels pointed to a narrower gap. So a place that symmetry doesn't fix is usually taken from those bands, and is only rough.", "Coordinates of k are in the reciprocal axes of the conventional cell."], "values": {"band_gap_eV": 3.15, "gap_type": "indirect", "valence_top_at": "near k = (0.46, 0, −0.57)", "conduction_bottom_at": "near k = (1, 0.14, 0)", "least_direct_gap_eV": 3.54, "least_direct_gap_at": "zone-boundary point k = (1, 0, 0)", "band_gap_with_spin_orbit_eV": 3.15}, "structure": {"cell": {"a": 11.302, "b": 5.684, "c": 5.684, "beta": 120.36}, "sites": [["Si", "4g", 0, 0.2438, 0], ["Se", "4i", 0.3733, 0, 0.6543], ["S", "4i", 0.1136, 0, 0.9043]], "relaxed_in": "r²SCAN+rVV10", "starting_structure": "a calculated one from the Open Quantum Materials Database"}, "ground_state": {"method": "r²SCAN+rVV10", "program": "dft", "energy_above_hull_meV_per_atom": 15, "band_gap_eV": 2.49, "magnetic_order": "none"}, "notes_on_the_results": {"notes": ["Spin–orbit coupling doesn't change the gap in r²SCAN on this structure, and so is taken not to change HSE06's."]}, "run_times": {"this_property": ["HSE06 single point with band energies, 2 runs (6 atoms, 60 k-points): 17 s (bands at 1 k-point) and 31 s (bands at 3 k-points) on 16 vCPUs (AMD EPYC).", "r²SCAN single point, 2 runs (6 atoms): 4 s (60 k-points) and 6 s (245 k-points) on 4 vCPUs.", "r²SCAN single point with band energies, 3 runs (6 atoms, 60 k-points): from 3 s (bands at 15 k-points) to 6 s (bands at 118 k-points) on 4 vCPUs (AMD EPYC), summing to 12 s.", "r²SCAN+SOC single point with band energies (6 atoms, 60 k-points, with a search for the band edges): 42 s on 16 vCPUs (AMD EPYC).", "Together these used 25 vCPU-minutes.", "Of these, the runs added for a study of the band edges with spin–orbit coupling used 13 vCPU-minutes."]}}